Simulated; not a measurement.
{"formula": "CaO2", "space_group": "Cmcm", "property": "refractive index and optical absorption", "method": {"name": "r²SCAN by independent particles, moved to HSE06's gap, without excitons, local fields, phonons or spin–orbit coupling", "program": "dft", "known_error": "In our tests on 54 crystals with direct gaps over 1.2 eV, it missed the refractive index measured below the gap by 3% on average, while Abbe numbers were about a quarter too high, and absorption near the edge was often only half the measured."}, "notes": ["Local fields, which are strong in a molecule or a molecular ion, would lower the index most along its bonds, and can halve the birefringence.", "Coordinates of k are in the reciprocal axes of the conventional cell.", "The remaining notes are on the crystal's structure and ground state.", "The gap in r²SCAN is typically 20 to 30% too narrow, by our tests."], "structure": {"cell": {"a": 4.482, "b": 8.211, "c": 4.558}, "sites": [["Ca", "4c", 0, 0.1474, 0.25], ["O", "8g", 0.1673, 0.8715, 0.25]], "relaxed_in": "r²SCAN", "starting_structure": "a guess, made by putting other elements into another crystal's structure, and relaxing or resizing it with learned potentials"}, "values": {"refractive_index_at_long_wavelengths": 1.66, "electronic_permittivity": 2.76, "refractive_index_at_589_nm": 1.68, "refractive_index_at_589_nm_by_polarisation": {"along a": 1.78, "along b": 1.62, "along c": 1.63}, "birefringence_at_long_wavelengths": 0.161, "birefringence_at_589_nm": 0.167, "abbe_number": 56, "onset_of_direct_absorption_at_1_per_μm_eV": 5.18, "onset_above_band_gap_eV": 0.75, "onset_of_direct_absorption_at_10_per_μm_eV": 7.47, "direct_absorption_at_589_nm_per_μm": 0, "efficiency_of_an_ideal_solar_cell_0.5_μm_thick_by_direct_absorption_percent": 0.0}, "measured": ["Measured on CaO2 (tetragonal, I4/mmm): refractive index 1.895 (at 589 nm)."], "ground_state": {"method": "r²SCAN", "program": "dft", "energy_above_hull_meV_per_atom": 68, "magnetic_order": "none"}, "notes_on_the_results": {"notes": ["Every transition is moved up by 1.56 eV, which makes the least direct gap 5.02 eV, as in HSE06. The band gap in HSE06 is 4.43 eV, and without phonons nothing is absorbed between the two.", "The transition across r²SCAN's least direct gap, at a point near k = (0.5, 0, 0), is weak: its Kane energy 2|p|²/m is 0.08 eV, as a mean over polarisations (0.00 along a, 0.25 along b and 0.00 along c). No transition at that point up to 3.0 eV higher has a mean Kane energy of 1 eV.", "Some polarisation reaches 1 per μm at 5.04 eV, and at 5.39 eV all of them do, a spread of 0.35 eV. By axis, it is first reached at 5.39 eV along a, 5.04 eV along b and 5.36 eV along c.", "Up to 12 eV, the mean ε₂, smoothed by 0.1 eV, has a peak of 6.3 at 10.6 eV.", "The onsets share the error of HSE06's gap. In our tests on crystals other than halides to which it gave 4 to 6 eV, HSE06 missed 14 measured band gaps by 0.4 eV on average, nearly always too narrow, and 28 edges of absorption by as much, either way.", "The remaining notes are on the crystal's structure and ground state.", "The crystal lies 68 meV per atom above another structure of this formula, one from OQMD in space group C2/c."]}, "run_times": {"this_property": ["HSE06 single point with band energies (6 atoms, 5×5×5 k-mesh, bands at 6 k-points): 9 s on 16 vCPUs (AMD EPYC).", "r²SCAN single point with independent-particle optics (6 atoms, 200 k-points, 100-point k-mesh for the optics, 51 bands, k·p interpolation between the k-points): 19 s on 4 vCPUs (AMD EPYC).", "r²SCAN single point with independent-particle optics (6 atoms, 200 k-points, 1 k-point for the optics, 21 empty bands): 6 s on 4 vCPUs (AMD EPYC).", "Together these used 4.1 vCPU-minutes."]}}